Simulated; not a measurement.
{"formula": "Cs2LiNd(BO3)2", "space_group": "Pbcm", "property": "dielectric response", "method": {"name": "r²SCAN perturbation theory, at 0 K", "program": "our DFT code", "known_error": "In our tests against measurements, in r²SCAN, electronic permittivities of main-group and closed-shell compounds were typically 4% too high (65 crystals), and static ones under 20 were 4% off (85, mostly measured at room temperature); in oxides with 4f in the core, three electronic ones were within 7% and four static ones under 30 were 1 to 22% off."}, "notes": ["The indices and the reflectance, at normal incidence, hold well below the gap and above the vibrations, and the polarisability is by Clausius and Mossotti's relation. A single permittivity is a mean over directions, and the single index and the reflectance follow from the mean electronic permittivity. The principal indices are listed lowest first, and the birefringence is their spread.", "Tensors have x along a and y in the plane of a and b, and a Born tensor is that of the atom at its site's listed position, with a row for each direction of the field. An element's sites are numbered in the structure's order.", "The listed frequencies are harmonic, at Γ and transverse, with each degenerate set given once. Stability away from Γ wasn't calculated.", "The remaining notes are on the crystal's structure and ground state.", "Nd is calculated as trivalent, with its 4f electrons held in the core, so their moment and levels are left out. Its PAW file is pslibrary's, regenerated with an added f projector that was set by agreement with VASP.", "The gap in r²SCAN is usually too narrow, but the 4f levels that are left out, above all Pr's and Tb's, can really lie inside a wide gap, and make the real one narrower still."], "structure": {"cell": {"a": 7.223, "b": 9.976, "c": 10.338}, "sites": [["Cs", "8e", 0.2243, 0.0771, 0.0531], ["Li", "4d", 0.0519, 0.3381, 0.25], ["Nd", "4d", 0.3585, 0.7254, 0.25], ["B", "4c", 0.8084, 0.25, 0], ["B", "4d", 0.343, 0.4316, 0.25], ["O", "4c", 0.6158, 0.25, 0], ["O", "4d", 0.1892, 0.5134, 0.25], ["O", "4d", 0.3201, 0.294, 0.25], ["O", "4d", 0.4834, 0.9883, 0.25], ["O", "8e", 0.1018, 0.7118, 0.6112]], "relaxed_in": "r²SCAN", "starting_structure": "a measured one from the Crystallography Open Database"}, "values": {"static_permittivity": 9.95, "electronic_permittivity": 2.98, "ionic_permittivity": 6.97, "refractive_index": 1.73, "principal_refractive_indices": [1.723, 1.725, 1.732], "birefringence": 0.009, "reflectance_below_the_gap": 0.071, "electronic_polarisability_Å3_per_formula_unit": 17.7, "static_permittivity_tensor": [[9.36, 0, 0], [0, 10.7, 0], [0, 0, 9.74]], "electronic_permittivity_tensor": [[2.97, 0, 0], [0, 3.0, 0], [0, 0, 2.98]], "born_charges_e": [{"site": "Cs", "mean": 1.39, "tensor": [[1.39, -0.09, 0.14], [-0.06, 1.43, 0.01], [0.14, -0.01, 1.36]]}, {"site": "Li", "mean": 1.1, "tensor": [[1.31, 0.22, 0], [0.19, 0.91, 0], [0, 0, 1.08]]}, {"site": "Nd", "mean": 3.64, "tensor": [[3.44, 0.15, 0], [0.32, 3.61, 0], [0, 0, 3.87]]}, {"site": "B1", "mean": 1.71, "tensor": [[2.03, 0, 0], [0, 0.65, 0.63], [0, 0.7, 2.44]]}, {"site": "B2", "mean": 1.76, "tensor": [[2.18, -0.16, 0], [-0.11, 2.73, 0], [0, 0, 0.38]]}, {"site": "O1", "mean": -1.82, "tensor": [[-2.02, 0, 0], [0, -1.12, 0.04], [0, 0.11, -2.32]]}, {"site": "O2", "mean": -1.82, "tensor": [[-1.95, 0.2, 0], [0.19, -2.27, 0], [0, 0, -1.22]]}, {"site": "O3", "mean": -1.88, "tensor": [[-1.83, 0.09, 0], [0.13, -2.61, 0], [0, 0, -1.19]]}, {"site": "O4", "mean": -1.85, "tensor": [[-2.17, 0.03, 0], [0.1, -2.21, 0], [0, 0, -1.16]]}, {"site": "O5", "mean": -1.82, "tensor": [[-1.88, -0.28, 0.08], [-0.24, -1.27, 0.14], [0.09, 0.18, -2.3]]}], "infrared_active_frequencies_cm-1": [35, 44, 56, 58, 88, 91, 92, 92, 101, 111, 123, 131, 131, 150, 161, 161, 166, 173, 186, 195, 208, 214, 217, 248, 252, 267, 269, 295, 296, 340, 349, 375, 454, 529, 539, 582, 588, 611, 624, 625, 631, 653, 749, 763, 765, 909, 912, 937, 1227, 1255, 1274, 1276, 1293, 1295, 1351], "permittivity_that_each_adds": [0.08, 0.06, 0.0, 0.85, 0.33, 0.0, 0.23, 0.04, 0.04, 0.41, 0.12, 1.04, 0.96, 0.25, 0.2, 0.21, 0.0, 0.0, 0.35, 0.26, 0.0, 0.12, 0.12, 0.01, 0.27, 0.03, 0.14, 0.02, 0.01, 0.05, 0.11, 0.01, 0.18, 0.02, 0.15, 0.02, 0.01, 0.0, 0.0, 0.0, 0.01, 0.0, 0.02, 0.0, 0.02, 0.0, 0.0, 0.0, 0.06, 0.07, 0.0, 0.02, 0.06, 0.02, 0.01], "other_optical_frequencies_cm-1": [25, 41, 45, 54, 56, 57, 64, 65, 65, 66, 82, 83, 86, 89, 89, 97, 101, 102, 105, 110, 116, 117, 125, 130, 133, 144, 145, 153, 157, 169, 179, 181, 187, 190, 196, 198, 203, 214, 215, 222, 223, 224, 231, 252, 260, 269, 269, 271, 288, 297, 337, 349, 376, 450, 455, 457, 523, 531, 582, 591, 594, 595, 597, 624, 632, 642, 647, 749, 750, 755, 766, 768, 909, 910, 931, 932, 936, 1212, 1212, 1224, 1255, 1270, 1277, 1286, 1293, 1338], "highest_polar_longitudinal_frequency_cm-1": 1358}, "ground_state": {"method": "r²SCAN", "program": "our DFT code", "energy_above_hull_meV_per_atom": 0, "magnetic_order_without_4f_moments": "none"}, "notes_on_the_results": {"notes": ["Of the 6.97 that the ions add to the mean permittivity, 1.04 comes from the vibration at 131 cm⁻¹ (kinetic energy 87% O), 0.96 from that at 131 cm⁻¹ (67% O and 22% Nd) and 0.85 from that at 58 cm⁻¹ (74% Cs, 13% Nd and 10% O). The polar vibrations' mean frequency, weighted by what each adds and taken over inverse squares, is 109 cm⁻¹. That leaves out those under 44 cm⁻¹, which together add only 0.08.", "The lowest optical vibration's kinetic energy is 88% Cs and 10% O, and the highest one's 72% B and 28% O.", "The structure's symmetry forbids piezoelectricity."]}, "run_times": {"this_property": ["Our DFT code, r²SCAN DFPT Γ-point phonons, permittivity and Born charges with their ground state (48 atoms, 16 k-points): 48 min on 16 vCPUs (Intel Xeon)."]}}